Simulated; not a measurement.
{"formula": "Al3BC", "space_group": "P6_3/mmc", "property": "phonon spectrum", "method": {"name": "harmonic phonons by finite displacements in r²SCAN", "program": "Our DFT code for the forces and phonopy 4.13 for the interpolation, with our own scripts for the force constants and sums", "known_error": "In our tests of r²SCAN, 11 of 136 crystals with a measured structure had an imaginary mode, and in 7 crystals whose lowest mode was at 20i to 73i cm⁻¹, VASP's lay within 9 cm⁻¹ of it."}, "notes": ["The force constants are from frozen waves at 8 distinct wavevectors, on a superlattice that is at least 13 Å across.", "The LO–TO splitting is from Born charges and ε∞ found by perturbation theory in our DFT code with r²SCAN.", "The zone's boundary is listed only where a wave doubles the cell.", "The dispersion's lines are in the reciprocal axes of the conventional cell, and run from Γ up to the wave that doubles the primitive cell. A point with * is interpolated, which is least sure for the lowest branches, and can make a real mode imaginary. At ζ = 0 the longitudinal modes have their shift for that direction. A mode with * that lies below the lowest calculated one may be the interpolation's own error.", "A negative frequency is an imaginary one."], "caution": "Some of these results are doubtful; see the notes after them.", "structure": {"cell": {"a": 3.486, "c": 11.474}, "sites": [["Al", "2b", 0, 0, 0.25], ["Al", "4f", "1/3", "2/3", 0.0757], ["B", "2a", 0, 0, 0], ["C", "2c", "1/3", "2/3", 0.25]], "relaxed_in": "r²SCAN", "starting_structure": "a calculated one from the Materials Project"}, "values": {"has_imaginary_modes": true, "most_imaginary_frequency_cm-1": -127, "most_imaginary_at": "M", "highest_frequency_cm-1": 850, "optical_frequencies_at_gamma_cm-1": [80, 167, 167, 187, 187, 217, 240, 240, 289, 364, 364, 365, 365, 431, 520, 528, 602, 606, 606, 608, 608, 661, 661, 661, 661, 738, 850], "frequencies_at_zone_boundary_cm-1": {"M": [-127, 134, 221, 224, 231, 253, 285, 307, 334, 337, 338, 340, 371, 397, 432, 435, 479, 496, 497, 536, 614, 619, 647, 647, 663, 683, 696, 730, 745, 751], "L": [27, 27, 222, 222, 244, 244, 296, 296, 336, 336, 339, 339, 387, 387, 447, 447, 457, 457, 528, 528, 616, 616, 647, 647, 674, 674, 717, 717, 748, 748], "A": [99, 99, 99, 99, 144, 144, 224, 224, 224, 224, 275, 275, 364, 364, 364, 364, 483, 483, 594, 594, 607, 607, 607, 607, 661, 661, 661, 661, 841, 841]}, "dispersion_cm-1": {"(ζ, 0, 0)": {"ζ = 0": [0, 0, 0, 80, 167, 167, 187, 187, 217, 240, 241, 289, 364, 364, 365, 365, 431, 520, 528, 602, 606, 606, 608, 643, 661, 661, 661, 738, 785, 850], "ζ = 1/4": [-69, 108, 155, 186, 224, 227, 230, 274, 292, 325, 336, 343, 353, 363, 388, 394, 395, 486, 507, 525, 617, 619, 653, 654, 679, 685, 705, 739, 767, 801], "ζ = 1/2": [-127, 134, 221, 224, 231, 253, 285, 307, 334, 337, 338, 340, 371, 397, 432, 435, 479, 496, 497, 536, 614, 619, 647, 647, 663, 683, 696, 730, 745, 751]}, "(ζ, ζ, 0)": {"ζ = 0": [0, 0, 0, 80, 167, 167, 187, 187, 217, 240, 241, 289, 364, 364, 365, 365, 431, 520, 528, 602, 606, 606, 608, 643, 661, 661, 661, 738, 785, 850], "ζ = 1/3*": [-134, 166, 234, 260, 260, 264, 264, 314, 357, 357, 376, 376, 394, 399, 399, 428, 465, 471, 487, 487, 626, 644, 683, 683, 690, 690, 715, 715, 742, 742], "ζ = 1/2": [-127, 134, 221, 224, 231, 253, 285, 307, 334, 337, 338, 340, 371, 397, 432, 435, 479, 496, 497, 536, 614, 619, 647, 647, 663, 683, 696, 730, 745, 751]}, "(0, 0, ζ)": {"ζ = 0": [0, 0, 0, 167, 167, 187, 187, 217, 240, 240, 269, 289, 364, 364, 365, 365, 431, 528, 580, 602, 606, 606, 608, 608, 661, 661, 661, 661, 831, 850], "ζ = 1/4*": [51, 51, 75, 141, 141, 197, 206, 206, 236, 236, 270, 282, 364, 364, 365, 365, 449, 515, 585, 600, 607, 607, 607, 607, 661, 661, 661, 661, 834, 847], "ζ = 1/2": [99, 99, 99, 99, 144, 144, 224, 224, 224, 224, 275, 275, 364, 364, 364, 364, 483, 483, 594, 594, 607, 607, 607, 607, 661, 661, 661, 661, 841, 841]}}, "density_of_states": {"bin_width_cm-1": 50, "percent_of_modes": [0, 2, 3, 2, 10, 8, 10, 13, 6, 7, 5, 0, 9, 12, 8, 4, 1], "percent_imaginary": 2.3}, "mean_frequency_cm-1": null, "zero_point_energy_meV_per_atom": null, "vibrational_entropy_J_per_K_mol_atoms": null, "isochoric_heat_capacity_J_per_K_mol_atoms": null}, "ground_state": {"method": "r²SCAN", "program": "our DFT code", "energy_above_hull_meV_per_atom": 8, "magnetic_order": "none"}, "notes_on_the_results": {"notes": ["There are imaginary modes at 3 of the 8 wavevectors that were calculated. The lowest calculated mode is 127i cm⁻¹ at M. It has 86% of its kinetic energy on Al and 13% on B, and moves the atoms mostly along c. Al moves furthest. So the crystal would distort at 0 K, unless zero-point motion prevents it. Heat can make such a structure stable, which harmonic phonons can't show.", "The optical frequencies at Γ are without the shift of the longitudinal modes, which takes none above the highest.", "The sums over the modes don't count as values, since they need every mode to be real. With every imaginary mode, which is 2.3% of all, taken as a real one of the same size, the sums over the zone give a mean frequency of 444 cm⁻¹, a zero-point energy of 82.6 meV per atom, and at 298 K an entropy of 14.1 and a heat capacity of 17.0 J/(K·mol of atoms).", "The remaining notes are on the crystal's structure and ground state.", "The crystal lies 8 meV per atom above another structure of this formula, one from our own calculations in space group Pnma.", "At its size, the gap in r²SCAN is typically 20 to 40% too narrow, by our tests, and can be under half the real one."]}, "run_times": {"this_property": ["Our DFT code, r²SCAN single point (10 atoms, 576 k-points): 10 s on 4 vCPUs (AMD EPYC).", "Our DFT code, r²SCAN single point, 41 runs: from 10 s (10 atoms, 576 k-points) to 69 s (40 atoms, 144 k-points) on 16 vCPUs, summing to 17 min.", "Our DFT code, r²SCAN DFPT permittivity and Born charges with their ground state (10 atoms, 192 k-points, 484-point k-mesh for the density and further k-points of its own for the field's response): 15 s on 16 vCPUs (AMD EPYC).", "phonopy, phonon spectrum and thermal properties from given force constants (10 atoms): 3 s on 4 vCPUs (AMD EPYC).", "phonopy, phonon density of states from given force constants (10 atoms): 3 s on 4 vCPUs (AMD EPYC).", "phonopy, phonon dispersion from given force constants (10 atoms): 1 s on 4 vCPUs (AMD EPYC).", "Together these used 4.7 vCPU-hours."]}}